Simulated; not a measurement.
{"formula": "C15H11ClN2O3", "space_group": "P-1", "property": "Bader charges", "method": {"name": "r²SCAN+rVV10, with Bader's analysis of the density", "program": "our DFT code", "known_error": "In our tests on over 100 crystals, our DFT code's and VASP's mean charges of an element differed by 0.01 e in the median, and by about 0.3 e at most, in perchlorates, where our DFT code's match a calculation with all the electrons."}, "notes": ["Sites are numbered by element in the order of the structure's list, and are given only where an element's atoms differ by 0.05 e or more.", "A Bader charge is not an oxidation state: in a salt it's usually smaller, and in an alloy it also counts how the atoms share the space.", "Our own script averages the atoms' charges, and gives any maximum of the density on a bond between two like atoms of a non-metal or metalloid to those atoms.", "The remaining notes are on the crystal's structure and ground state.", "In a crystal of molecules, the gap in r²SCAN+rVV10 was typically 35 to 45% narrower than by G₀W₀ in our tests."], "values": {"mean_charges_e": {"C": 0.35, "H": 0.07, "O": -1.13, "N": -1.22, "Cl": -0.24}, "charges_of_unlike_sites_e": {"C1": -0.01, "C2": 0.02, "C3": 0.02, "C4": 0.46, "C5": 1.68, "C6": -0.01, "C7": -0.04, "C8": 0.03, "C9": -0.02, "C10": 0.42, "C11": 0.98, "C12": -0.04, "C13": 0.77, "C14": 0.0, "C15": 0.98, "O1": -1.15, "O2": -1.05, "O3": -1.21}, "mean_basin_volumes_Å3": {"C": 9.3, "H": 6.5, "O": 15.4, "N": 22.3, "Cl": 30.0}}, "structure": {"cell": {"a": 6.479, "b": 9.936, "c": 11.227, "alpha": 108.34, "beta": 100.65, "gamma": 93.14}, "sites": [["C", "2i", -0.0062, 0.0251, 0.2565], ["C", "2i", 0.0375, 0.1049, 0.1805], ["C", "2i", 0.0556, 0.692, 0.3017], ["C", "2i", 0.0798, 0.8499, 0.3705], ["C", "2i", 0.1221, 0.3747, 0.8089], ["C", "2i", 0.1365, 0.9376, 0.2912], ["C", "2i", 0.196, 0.6267, 0.3595], ["C", "2i", 0.2283, 0.0973, 0.1411], ["C", "2i", 0.2401, 0.4771, 0.3311], ["C", "2i", 0.2635, 0.5802, 0.986], ["C", "2i", 0.2836, 0.7026, 0.5948], ["C", "2i", 0.3273, 0.9308, 0.25], ["C", "2i", 0.3209, 0.741, 0.4822], ["C", "2i", 0.3747, 1.0113, 0.1753], ["C", "2i", 0.4497, 0.2549, 0.5147], ["H", "2i", 0.0747, 0.8277, 0.847], ["H", "2i", 0.0628, 0.1178, 0.595], ["H", "2i", 0.1533, 0.9693, 0.7103], ["H", "2i", 0.1289, 0.4071, 0.2472], ["H", "2i", 0.2101, 0.6818, 0.032], ["H", "2i", 0.2305, 0.4413, 0.4127], ["H", "2i", 0.3012, 0.5228, 0.0538], ["H", "2i", 0.4003, 0.5966, 0.9468], ["H", "2i", 0.4005, 0.4677, 0.3138], ["H", "2i", 0.4409, 0.8626, 0.2754], ["H", "2i", 0.5213, 1.0057, 0.1418], ["O", "2i", 0.0884, 0.5017, 0.8834], ["O", "2i", 0.2503, 0.8721, 0.4823], ["O", "2i", 0.2817, 0.3187, 0.8268], ["N", "2i", 0.2545, 0.6639, 0.6776], ["N", "2i", 0.2734, 0.2605, 0.5175], ["Cl", "2i", 0.284, 0.1959, 0.0454]], "relaxed_in": "r²SCAN+rVV10", "starting_structure": "a measured one from the Crystallography Open Database"}, "ground_state": {"method": "r²SCAN+rVV10", "program": "our DFT code", "energy_above_hull_meV_per_atom": 369, "magnetic_order": "none"}, "notes_on_the_results": {"notes": ["The remaining notes are on the crystal's structure and ground state.", "Its volume ends 6% smaller than in the measured structure from which it began. The calculation leaves out thermal and zero-point expansion."]}, "run_times": {"this_property": ["Our DFT code, r²SCAN+rVV10 single point with Bader charges (64 atoms, 60 k-points): 28 s on 16 vCPUs (AMD EPYC)."]}}